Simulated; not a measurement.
{"formula": "K4NaF5", "space_group": "R-3m", "property": "effective masses", "method": {"name": "r²SCAN without spin–orbit coupling or phonons, as the bare bands' conductivity masses, averaged over each edge's carriers at 300 K", "program": "The DFT code and BoltzTraP2 26.3.1", "known_error": "We have no test on bands as narrow as its holes', whose masses depend strongly on the functional, and whose real carriers often hop as small polarons, while in our tests the electrons' masses of 12 semiconductors were 8% off HSE06's."}, "notes": ["A carrier's mass is the harmonic mean over directions.", "The distance to the next band is the least at one k-point, among the states within 0.1 eV of the edge.", "A density-of-states mass gives the effective density of states at 300 K, and can lie under the conductivity mass where a band isn't parabolic.", "Values are capped at 50 mₑ. A heavier mass is only rough, and the interpolation's noise can make it far too light.", "The remaining notes are on the crystal's structure and ground state.", "The gap of a halide in r²SCAN is typically 25 to 35% too narrow, by our tests."], "values": {"electron_mass_mₑ": 0.56, "electron_masses_by_direction_mₑ": {"in the ab plane": 0.55, "along c": 0.58}, "electron_density_of_states_mass_mₑ": 0.55, "effective_density_of_conduction_states_at_300_K_per_cm3": 1e+19, "conduction_bottom_at": "Γ", "distance_to_the_next_conduction_band_eV": 0.55, "hole_mass_mₑ": "over 50", "hole_masses_by_direction_mₑ": {"in the ab plane": 37, "along c": "over 50"}, "hole_density_of_states_mass_mₑ": 24, "effective_density_of_valence_states_at_300_K_per_cm3": 2.9e+21, "valence_top_at": "Γ", "distance_to_the_next_valence_band_eV": 0.01}, "structure": {"cell": {"a": 3.647, "c": 45.222}, "sites": [["K", "6c", 0, 0, 0.2017], ["K", "6c", 0, 0, 0.3951], ["Na", "3a", 0, 0, 0], ["F", "3b", 0, 0, 0.5], ["F", "6c", 0, 0, 0.0967], ["F", "6c", 0, 0, 0.3065]], "relaxed_in": "r²SCAN", "starting_structure": "a calculated one from the Alexandria database"}, "ground_state": {"method": "r²SCAN", "program": "dft", "energy_above_hull_meV_per_atom": 24, "magnetic_order": "none"}, "notes_on_the_results": {"notes": ["Holes, whose edge lies at Γ: 37.3 mₑ in the ab plane and 260 along c, with a harmonic mean of 52. Their density-of-states mass, with all bands and valleys, is 23.6 mₑ. At the edge's own wavevector, the next band lies 0.07 eV lower. Among the states within 0.1 eV of the edge, that vertical distance falls to about 0.01 eV."]}, "run_times": {"this_property": ["r²SCAN single point with band energies, 3 runs (10 atoms, 64 k-points): from 8 s (bands at 40 k-points) to 16 s (bands at 76 k-points) on 4 vCPUs (Intel Xeon), summing to 36 s.", "r²SCAN single point with band energies, 2 runs (10 atoms, 64 k-points, bands at 320 k-points): 9 to 17 s each on 16 vCPUs (Intel Xeon).", "BoltzTraP2, band interpolation and Boltzmann transport (10 atoms, 14 bands, 166 irreducible k-points): 6 s on 4 vCPUs (AMD EPYC).", "Together these used 9.7 vCPU-minutes."]}}